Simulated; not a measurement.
{"step": "Rh(acac)(cod)* + O* → Rh(cyclo[CCH2CH2CHCHCH2CH2CH])(acac)* + OH*", "covered_by": "O*, 14 in the cell, or 7.9 a nm²", "abbreviations": {"acac": "acetylacetonate, C5H7O2", "cod": "1,5-cyclooctadiene, C8H12"}, "face": "Rh(211)", "about": "Part of a network of reactions for the thermal atomic layer deposition of Rh on itself. The slab was cut from the crystal at rev-vdW-DF2's lattice (a = 3.811 Å), and is 8.4 Å thick, with its lowest 50% of atoms held. It has (111) terraces three atoms wide, between (100) steps. In rev-vdW-DF2's tests of this slab with Cl, CO and an adatom, a finer k-mesh than the energies' moved an energy of adsorption by up to 0.02 eV (1.3%), a wider cell (where the site was the same) by 0.006 eV (0.4%), and more held layers by 0.03 eV (1.7%), where the percentages are of those energies' mean size. The clean slab has no moment in rev-vdW-DF2, but r²SCAN+rVV10 has a magnetic state that is 2 meV an atom lower, which isn't used.", "method": "Plane-wave PAW DFT in our DFT code. rev-vdW-DF2 made the structures and vibrations, from starts that learned potentials proposed, and r²SCAN+rVV10, optB88-vdW and RPBE are single points on those structures. optB88-vdW is close kin to rev-vdW-DF2, so their agreement shows little. RPBE has no dispersion, so it binds large fragments too weakly, to the slab and to each other. A star marks what is adsorbed. Energies are electronic, with no zero-point energy unless they say so. PET-MAD ran with D3 dispersion. The slab is Rh120, with its lowest 60 atoms held, in a cell of 1.78 nm² by 27.5 Å, with a dipole correction. Its k-mesh is 2×2 shifted for structures and 2×2 shifted for energies, which are extrapolated from a Gaussian smearing of 0.2 eV. Each energy had a search for lower electronic states. rev-vdW-DF2's also tested for a magnet, and the other methods have spin only where it found one. In a bond or a structure the slab's atoms are marked (s) and the layer's (l), and z is from the slab's highest atom under the layer alone. Atoms count as bonded within 1.22 times the sum of their covalent radii plus 0.1 Å, and hollows of different stacking aren't told apart. Wavenumbers are with the slab held still, so by the reduced mass the stretch of a bond to one of its atoms is too low, by up to about half where that atom is much the lighter. The layer is held still too, so the stretch of a heavy atom's bond to one of its light atoms can be several times too low. The layer's copies are spectators, and whatever the equation names is added to them. Every structure has that same count, which stay whole on the slab but are arranged anew, and its energy is taken against the layer alone, as its own search arranged it, which needn't be the lowest way. What is added can squeeze the spectators into the rest of a small cell, which can cost more than on a wide face at this coverage. Only a metal atom that is added, bare or in a complex, may bond to spectators, and not if one of its ligands is their like. Any other bond to one counts as another species, and so as another step. Whether such a layer would form, or last at a process's temperature, isn't tested here. Each reactant and product is at its lowest found, in a cell of its own with the whole layer. But Rh(acac)(cod)* was sought by landing the free molecule, so a lower form may lie behind a barrier. A path may pass through such a form, and the values still count from the given one.", "the_layer_alone_in_rev-vdW-DF2": {"copies_by_their_bonds": {"O to 3 Rh": 13, "O to 2 Rh": 1}}, "search": "The learned potential PET-MAD began 18 scans and 40 guesses with the bonds half made, tried tops in 112 further arrangements of the spectators, and refined the lowest. A further search put DFT's top on the clean face among the spectators. DFT tried only the lowest few paths, and a lower one may exist. Moves between sites, of the spectators too, are taken to be faster than the step.", "known_errors": ["Against 15 barriers of small molecules on Ru, Rh, Ir and NiAl, derived from measurements (three are those of functionals that match molecular beams, one of them RPBE), the mean absolute error was 0.41 eV (46% of the mean size) in rev-vdW-DF2, 0.50 (55%) in r²SCAN+rVV10, 0.35 (39%) in optB88-vdW and 0.16 (18%) in RPBE. On average rev-vdW-DF2 put the 7 from the gas 0.56 eV (77%) too low, the 5 splittings on the surface 0.29 eV (31%) too low and the 3 recombinations 0.28 eV (22%) too high. In rev-vdW-DF2, 29 differences between them of over 0.2 eV (0.87 on average) were 58% off, and 86% had the right sign. So rev-vdW-DF2 missed our pass mark (0.2 eV and 25%, with differences under 50% off and 85% right in sign). RPBE met it. Trends between faces are barely tested. No measured case had a halogen, a precursor or a large ligand, or was on Mo or a silicide.", "In all 26 whole reactions that were checked against tabulated enthalpies (of metal halides, carbonyls and RuO₄), all four methods put the way from the gaseous precursor to the film too far uphill, by a mean 1.6 to 1.9 eV a molecule (47% to 57% of the mean size). Their spread doesn't show this error, and how it's shared among the steps is unknown.", "That check is of clean faces. Among spectators only two values were checked, water's binding among O on Ru and CO's barrier to burning among O on Rh (with 0.44 of a layer, against the measured 0.5), and the mean absolute error was 0.18 eV (20% of the mean size) in rev-vdW-DF2, 0.33 (37%) in r²SCAN+rVV10, 0.18 (21%) in optB88-vdW and 0.27 (30%) in RPBE. These are too few for a pass.", "A lower arrangement may exist. A fragment that is no step's reactant has seldom had such a start.", "Of 161 random states and tops on covered faces, a search twice as long from another seed found one lower by over 0.1 eV for 29 (18%), by 1.12 eV at most, and only a higher one for 25. It found one for 1 of the 2 that had none.", "In 14 random cases with no spin in the narrower cells, VASP's r²SCAN+rVV10 gave the saddles' heights over their two ends within 0.008 eV of this program's on average (1.0% of their mean size), and 0.04 eV at worst."], "outcome": "The top is a saddle that was converged on DFT's forces, with a negative curvature along its mode. DFT relaxations from its two sides gave the structures before and after it. Those could stop at 0.05 eV/Å, so either may be a shelf and no true minimum.", "top_above_the_reactants_eV": {"covered": {"rev-vdW-DF2": 2.07, "r²SCAN+rVV10": 2.07, "optB88-vdW": 2.34, "RPBE": 3.47, "range": "1.40 eV, 56% of their mean size (0.27 eV without RPBE)"}, "clean": {"rev-vdW-DF2": 1.27, "r²SCAN+rVV10": 1.35, "optB88-vdW": 1.27, "RPBE": 1.3}}, "rise_of_the_top_from_the_clean_face_eV": {"rev-vdW-DF2": 3.54, "r²SCAN+rVV10": 3.72, "optB88-vdW": 3.35, "RPBE": 3.81, "range": "0.46 eV, 13% of their mean size (0.37 eV without RPBE)", "signs": "agree"}, "rates": {"about": "By transition-state theory, at kT/h over the highest in free energy of the top and the two sides, with no tunnelling, diffusion or count of equivalent paths. Where two fragments meet, a constant is per site, and is to be multiplied by both coverages. The adsorbate's atoms vibrate harmonically on a rigid slab, with imaginary modes and those under 50 cm⁻¹ raised to that, which understates the entropy of what is loosely bound. They leave out the layer's own vibrations and the entropy of its arrangements. The products apart have no energy here, so no rise to them is counted.", "°C": [200, 300, 400], "forward": {"rev-vdW-DF2_zero_point_change_to_the_top_eV": -0.21, "rev-vdW-DF2_prefactor_over_the_top_at_300_°C_per_s": "4.2e+12", "log10_rate_constant_per_s": {"rev-vdW-DF2": [-7.3, -3.8, -1.3], "r²SCAN+rVV10": [-7.3, -3.7, -1.2], "optB88-vdW": [-10.2, -6.1, -3.3], "RPBE": [-22.2, -16.1, -11.7], "range": [14.9, 12.4, 10.5], "range_without_RPBE": [2.9, 2.4, 2.1]}}}, "in_rev-vdW-DF2": {"apart": {"Rh(acac)(cod)*": "C to 1 Rh", "O*": "O to 3 Rh"}, "along_the_path": {"before": {"eV_against_the_top_on_the_structures_mesh": -0.74, "parting_C26–H27_Å": 1.1, "forming_H27–O36_Å": 2.69, "bonded": "Rh to 3 Rh; C to 1 Rh (×2); O to 1 Rh; O to 2 Rh"}, "top": {"eV_against_the_top_on_the_structures_mesh": 0.0, "parting_C26–H27_Å": 1.27, "forming_H27–O36_Å": 1.48, "bonded": "Rh to 2 Rh; C to 1 Rh (×3); O to 2 Rh"}, "after": {"eV_against_the_top_on_the_structures_mesh": -1.29, "parting_C26–H27_Å": 2.34, "forming_H27–O36_Å": 0.98, "bonded": "Rh to 2 Rh; C to 1 Rh (×3); O to 2 Rh"}}, "at_the_top": {"bonds_to_the_slab_Å": {"Rh1–Rh(s)": [2.71, 3.02], "C8–Rh(s)": [2.22], "C10–Rh(s)": [2.38], "C26–Rh(s)": [2.21], "O36–Rh(s)": [1.93, 1.97]}, "own_bonds_Å": {"C2–C6": 1.5, "Rh1–O7": 2.25, "C6–O7": 1.25, "C6–C8": 1.45, "C8–C10": 1.45, "C10–C11": 1.51, "Rh1–O15": 2.05, "C10–O15": 1.29, "Rh1–C16": 2.15, "Rh1–C18": 2.16, "C16–C18": 1.42, "C18–C20": 1.5, "C20–C23": 1.52, "Rh1–C26": 2.2, "C23–C26": 1.53, "C26–H27": 1.27, "Rh1–C28": 2.02, "C26–C28": 1.47, "C28–C30": 1.51, "C16–C33": 1.52, "C30–C33": 1.54}, "bader_charge_e": -0.16, "bader_charges_e": {"Rh1": 0.69, "C2": -0.0, "C6": 0.87, "O7": -1.08, "C8": -0.13, "C10": 0.71, "C11": 0.02, "O15": -1.06, "C16": -0.07, "C18": -0.06, "C20": 0.05, "C23": 0.04, "C26": -0.34, "C28": -0.04, "C30": 0.05, "C33": 0.05, "O36": -0.79}, "work_function_eV": {"the_layer_alone": 5.82, "with_it": 4.72}, "wavenumbers_cm-1": "1166i 53 58 66 88 99 109 123 125 130 133 142 172 181 185 195 202 216 237 259 274 279 304 332 352 379 406 415 435 453 479 497 524 550 563 596 605 650 671 680 768 797 812 822 861 862 879 904 930 938 959 968 979 985 993 1005 1006 1008 1030 1075 1123 1133 1162 1164 1172 1184 1199 1201 1217 1272 1285 1301 1310 1317 1338 1346 1355 1360 1392 1397 1409 1412 1418 1426 1429 1430 1437 1449 1458 1543 2799 2903 2919 2934 2940 2943 2954 2981 2997 2999 3005 3005 3005 3024 3045 3054 3059 3063", "to_the_nearest_spectators_Å": ["H5–O(l) 2.45", "H25–O(l) 2.47", "H4–O(l) 2.65"], "structure_Å": "Rh1 0.00 0.00 1.94; C2 0.18 -4.39 2.87; H3 -0.50 -4.40 3.73; H4 1.05 -5.04 3.05; H5 -0.39 -4.79 2.01; C6 0.56 -2.97 2.55; O7 -0.33 -2.10 2.69; C8 1.91 -2.68 2.12; H9 2.59 -3.54 2.18; C10 2.57 -1.41 2.30; C11 4.05 -1.35 2.56; H12 4.21 -1.29 3.65; H13 4.48 -0.45 2.11; H14 4.58 -2.24 2.18; O15 1.95 -0.30 2.52; C16 -0.21 0.73 3.95; H17 0.54 0.18 4.52; C18 0.26 1.79 3.13; H19 1.33 1.98 3.13; C20 -0.61 2.92 2.65; H21 -0.04 3.49 1.89; H22 -0.79 3.64 3.47; C23 -1.92 2.45 2.04; H24 -2.71 2.31 2.81; H25 -2.32 3.22 1.37; C26 -1.76 1.13 1.28; H27 -2.86 0.88 0.68; C28 -2.02 -0.12 2.02; H29 -2.32 -0.98 1.42; C30 -2.54 -0.16 3.44; H31 -2.58 -1.22 3.72; H32 -3.58 0.21 3.45; C33 -1.64 0.61 4.44; H34 -1.64 0.07 5.40; H35 -2.05 1.61 4.65; O36 -4.29 0.53 0.92; Rh(s) -0.33 -1.15 -0.83; Rh(s) 1.56 0.62 -0.18; Rh(s) 2.05 -1.93 0.03; Rh(s) -0.99 1.39 -0.77; Rh(s) -5.57 1.65 -0.06; Rh(s) -4.85 -0.91 -0.24; O(l) -1.81 -5.69 0.24; O(l) -2.66 5.14 -0.15; O(l) 1.90 -6.09 0.76"}}, "notes": ["Rh(acac)(cod)* is bound differently on the clean face (Rh to 5 Rh; C to 1 Rh (×4); O to 1 Rh (×2); H to 1 Rh), so the two faces' values are of unlike states.", "Some of the clean face's values are from a cell of another width.", "The two faces' tops are bound in unlike ways, so their difference includes a change of path."], "doubts": ["Some of these results are doubtful; see the notes after them."], "notes_on_the_results": {"doubts": ["Rh(acac)(cod)*, with the layer, moves an atom of the slab by about 0.78 Å, so it doesn't simply lie on the face as that was cut."]}, "run_times": ["a search for a fragment's layers with the learned potential PET-MAD (160 atoms): 5,590 s on 16 vCPUs (Intel Xeon).", "anneals by molecular dynamics, and relaxations with a learned potential, and not DFT (134 atoms): 45 s on one shared H100.", "relaxations with a learned potential, and not DFT (134 atoms): 1 s on one shared H100.", "rev-vdW-DF2 relaxation of a slab in our DFT code, 5 runs (134 atoms): 206 to 1,100 s each on 16 vCPUs (AMD EPYC, Intel Xeon).", "rev-vdW-DF2 single point on a slab in our DFT code, with a search for lower electronic states, 4 runs (134 to 170 atoms): 84 to 640 s each on 16 vCPUs (AMD EPYC).", "a search for a fragment's poses with the learned potential PET-MAD (155 atoms): 2,779 s on 16 vCPUs (AMD EPYC).", "a search for a step's saddles with the learned potential PET-MAD, 3 runs (156 to 170 atoms): 804 to 2,943 s each on 16 vCPUs (AMD EPYC).", "a search for a fragment's poses among spectators with the learned potential PET-MAD (169 atoms): 3,794 s on 16 vCPUs (Intel Xeon).", "rev-vdW-DF2 search for a saddle and its ends in our DFT code, with the learned potential PET-MAD choosing the steps (170 atoms): 4,398 s on 16 vCPUs (Intel Xeon).", "r²SCAN+rVV10 single point on a slab in our DFT code, with a search for lower electronic states, 2 runs (134 to 170 atoms): 440 to 945 s each on 16 vCPUs (AMD EPYC, Intel Xeon).", "optB88-vdW single point on a slab in our DFT code, with a search for lower electronic states, 2 runs (134 to 170 atoms): 98 to 129 s each on 16 vCPUs (AMD EPYC).", "RPBE single point on a slab in our DFT code, with a search for lower electronic states, 2 runs (134 to 170 atoms): 69 to 94 s each on 16 vCPUs (AMD EPYC).", "rev-vdW-DF2 force constants of an adsorbate by finite differences in our DFT code, 6 runs (170 atoms): 2,019 to 3,202 s each on 16 vCPUs (AMD EPYC, Intel Xeon)."]}